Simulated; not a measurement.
{"formula": "Sr3Mn2ScO9", "space_group": "P-3m1", "property": "magnetocrystalline anisotropy and orbital moments", "method": {"name": "r²SCAN with spin–orbit coupling, by second variation with a local stand-in for r²SCAN's exchange–correlation kernel in the spins' response", "program": "dft", "known_error": "On 20 ferromagnetic metals in our tests, given their measured structures and orders, it had the measured easy direction for 15 and the anisotropy constant within a factor of two for 10, but another order can reverse its sign."}, "notes": ["These values belong to the calculated collinear order, which may well not be the real one, and another order would have others.", "The finest k-mesh has 2,304 points, with 105 empty bands and a smearing of 0.1 eV.", "An element's sites are numbered as they come in the structure.", "The remaining notes are on the crystal's structure and ground state.", "r²SCAN+U can choose the wrong magnetic order, or give one to a crystal that really has none."], "caution": "The crystal's structure or ground state is in some doubt; see the notes after the results.", "values": {"anisotropy_constant_MJ_per_m3": null}, "structure": {"cell": {"a": 5.504, "c": 6.763}, "sites": [["Sr", "1a", 0, 0, 0], ["Sr", "2d", "1/3", "2/3", 0.3268], ["Mn", "2d", "1/3", "2/3", 0.8339], ["Sc", "1b", 0, 0, 0.5], ["O", "3e", 0.5, 0, 0], ["O", "6i", 0.1743, 0.8257, 0.6782]], "relaxed_in": "r²SCAN+U (U = 1.7 eV on Mn)", "starting_structure": "a calculated one from the Alexandria database"}, "ground_state": {"method": "r²SCAN+U", "program": "dft", "energy_above_hull_meV_per_atom": 17, "magnetic_order": "ferromagnetic"}, "notes_on_the_results": {"notes": ["None of the figures below is given as a value, since it is an oxide or a halide that comes out as a metal, which is often false and then spoils the anisotropy.", "Spin–orbit coupling is added to the collinear state by second variation. In r²SCAN the spin moments within atomic spheres are Mn 2.39, O1 0.22, O2 0.11 μB. This calculation leaves out the U, so its moments and gap differ from the ground state's. The net spin moment gives μ₀M = 0.46 T.", "The easy axis comes out as c. Spins at right angles to it, along a, cost 0.0143 meV per magnetic atom more, so K = 0.0259 MJ/m³, to within about 0.0072 from the k-points and their smearing.", "Orbital moments within atomic spheres, in second variation, with the spins along c and then along a, and positive where parallel to the atom's spin: Mn −0.018 and −0.017; O1 0.002 and 0.002 μB.", "The remaining notes are on the crystal's structure and ground state.", "The Mn ions lie on a symmetry axis and, by a rough count from the net moment, may have their d level partly filled. Uniform strains that split it led to no clearly lower state, but no run started from a Jahn–Teller distortion that alternates from ion to ion. So r²SCAN+U could have missed a gap that needs such a distortion, or an order of the orbitals or charges.", "The ground state's Fermi level lies about 0.3 eV below a gap of about 1.5 eV, with 1 hole between them for every 15 atoms.", "The crystal comes out as a metal with its U, which suits insulators: a U favours moments, and an order of charges or orbitals that would open a gap can be missed."]}, "run_times": {"this_property": ["r²SCAN single point with force-theorem magnetic anisotropy, 2 runs (15 atoms, 288 k-points, spin-polarised): 67 s and 91 s (2,304-point k-mesh for the non-self-consistent bands) on 16 vCPUs (AMD EPYC).", "pymatgen, Ewald sums of magnetic dipoles: 1 s on 4 vCPUs (AMD EPYC).", "Together these used 42 vCPU-minutes."]}}